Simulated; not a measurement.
{"formula": "(C2H6OS)(CH2Cl2)", "space_group": "P-1", "property": "spin–orbit splittings at the band edges", "method": {"name": "r²SCAN with spin–orbit coupling", "program": "dft", "known_error": "In our tests on 11 semiconductors with no atom heavier than tellurium, r²SCAN's split-off energies were typically 5% under the measured ones (in Carrier and Wei, arXiv:cond-mat/0403409), while its gaps are usually too narrow, and its spin splittings have had only one test against measurement (Sakano et al., arXiv:1205.3005)."}, "notes": ["The bands, and so the gap, were made self-consistent with spin–orbit coupling, with no atom moved.", "The crystal has an inversion, which with time reversal keeps every level twofold, so no band's spins are split.", "Coordinates of k are in the reciprocal axes of the conventional cell.", "The remaining notes are on the crystal's structure and ground state.", "In a crystal of molecules, the gap in r²SCAN+rVV10 was typically 35 to 45% narrower than by G₀W₀ in our tests."], "structure": {"cell": {"a": 6.628, "b": 7.522, "c": 7.705, "alpha": 80.47, "beta": 79.09, "gamma": 65.64}, "sites": [["C", "2i", 0.0395, 0.4226, 0.2775], ["C", "2i", 0.2345, 0.0318, 0.8546], ["C", "2i", 0.4052, 0.47, 0.325], ["H", "2i", 0.0523, 0.44, 0.6619], ["H", "2i", 0.0568, 0.5963, 0.8131], ["H", "2i", 0.0837, 0.2973, 0.3781], ["H", "2i", 0.1136, 0.154, 0.9261], ["H", "2i", 0.2924, 0.8929, 0.9365], ["H", "2i", 0.2861, 0.605, 0.3804], ["H", "2i", 0.4355, 0.3439, 0.4248], ["H", "2i", 0.438, 0.5173, 0.7339], ["O", "2i", 0.2226, 0.6181, 0.0281], ["S", "2i", 0.2924, 0.429, 0.1484], ["Cl", "2i", 0.0965, 0.0045, 0.6891], ["Cl", "2i", 0.47, 0.0876, 0.7574]], "relaxed_in": "r²SCAN+rVV10", "starting_structure": "a measured one from the Crystallography Open Database"}, "values": {"r²SCAN_gap_without_the_coupling_eV": 4.07, "r²SCAN_gap_with_the_coupling_eV": 4.07, "valence_top_at": "near k = (−0.15, 0.42, 0.21)", "conduction_bottom_at": "near k = (0.08, −0.37, 0.25)", "valence_spin_splitting_meV": 0, "valence_spin_splitting_coefficient_α_eV_Å": 0, "conduction_spin_splitting_meV": 0, "conduction_spin_splitting_coefficient_α_eV_Å": 0}, "ground_state": {"method": "r²SCAN+rVV10", "program": "dft", "energy_above_hull_meV_per_atom": 179, "magnetic_order": "none"}, "notes_on_the_results": {"notes": ["Without the coupling, neither edge is a threefold level that lies clear of the other bands, so no split-off energy is given.", "The remaining notes are on the crystal's structure and ground state.", "Its volume ends 7% smaller than in the measured structure from which it began. The calculation leaves out thermal and zero-point expansion."]}, "run_times": {"this_property": ["r²SCAN single point, 2 runs (30 atoms): 5 s (36 k-points) and 11 s (120 k-points) on 16 vCPUs (AMD EPYC).", "r²SCAN single point with band energies, 3 runs (30 atoms, 36 k-points): from 7 s (bands at 30 k-points) to 12 s (bands at 141 k-points) on 16 vCPUs (AMD EPYC), summing to 28 s.", "r²SCAN+SOC single point with band energies (30 atoms, 36 k-points, with a search for the band edges over many further k-points): 18 s on 16 vCPUs (AMD EPYC).", "Together these used 17 vCPU-minutes."]}}